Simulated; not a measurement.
{"formula": "CaUF6", "space_group": "Fm-3m", "property": "band gap", "method": {"name": "HSE06, without phonons or spin–orbit coupling", "program": "dft", "known_error": "We have no test on such magnets, and in our tests on four magnetic dioxides of actinides HSE06 missed the measured gap by 0.3 eV on average."}, "notes": ["Spin–orbit coupling, which is left out, splits a partly filled f shell, and may change this gap markedly.", "The remaining notes are on the crystal's structure and ground state.", "The ground state's moments on uranium are the spins alone, without the orbital moments that spin–orbit coupling brings. The real moments on uranium, and their order, may be quite different, or they may vanish.", "An order of f orbitals can distort a crystal far more here than it really does.", "r²SCAN+U can choose the wrong magnetic order, or give one to a crystal that really has none."], "caution": "The crystal's structure or ground state is in some doubt; see the notes after the results.", "values": {"band_gap_eV": 3.62, "gap_type": "direct", "valence_top_at": "L", "conduction_bottom_at": "L", "least_direct_gap_eV": 3.62, "band_gap_with_spin_orbit_eV": null, "sizes_of_the_largest_moments_within_atomic_spheres_μB": {"U": 1.67}}, "structure": {"cell": {"a": 8.884}, "sites": [["Ca", "4a", 0, 0, 0], ["U", "4b", 0.5, 0.5, 0.5], ["F", "24e", 0.2536, 0, 0]], "relaxed_in": "r²SCAN+U (U = 1 eV on uranium)", "starting_structure": "a calculated one from the Alexandria database"}, "ground_state": {"method": "r²SCAN+U", "program": "dft", "energy_above_hull_meV_per_atom": 103, "band_gap_eV": 2.21, "band_gap_with_spin_orbit_eV": 1.95, "magnetic_order": "ferromagnetic", "kind_of_order_is_decided_in_this_method": false}, "notes_on_the_results": {"notes": ["Both edges belong to the majority spin.", "HSE06 with spin–orbit coupling isn't set up here for magnets. The change that the coupling makes in r²SCAN+U would leave a gap of 3.37 eV, but what it does to this partly filled shell there needn't hold in HSE06.", "The remaining notes are on the crystal's structure and ground state.", "The crystal lies 103 meV per atom above another structure of this formula, one from our own calculations in space group Pmn2_1.", "The magnetic order is undecided, since the lowest states are too close to rank with confidence.", "An order of the f orbitals strains the crystal by up to 1.9% and shifts atoms by up to 0.02 Å, which is averaged out in the structure that is given."]}, "run_times": {"this_property": ["HSE06 single point with band energies, 2 runs (8 atoms, 50 k-points, bands at 2 k-points, spin-polarised): 35 s to 2.2 min each on 16 vCPUs.", "PBEsol+U single point, 2 runs (8 atoms, 16 k-points, spin-polarised): 4 s each on 4 vCPUs (Intel Xeon).", "PBEsol+U search for the lowest filling of the orbitals (8 atoms, 16 k-points, spin-polarised, light settings): 12 s on 4 vCPUs (Intel Xeon).", "Together these used 45 vCPU-minutes."]}}